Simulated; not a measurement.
{"material": "amorphous Ta₀.₉Hf₀.₁O₂.₄₅ on GaN", "family": "amorphous insulators on GaN and silicon carbide", "design": {"channel": "GaN", "host": "Ta", "guest": "Hf", "share": 0.1, "nitrogen": 0}, "what": "one periodic stack of amorphous Ta₀.₉Hf₀.₁O₂.₄₅ and GaN(0001), with two interfaces", "formula": "Ga120Hf3Ta26H18N120O80", "method": "Quenched from the melt with the learned potential PET-MAD, and partly relaxed in r²SCAN with the channel's inner planes held. The barriers use this stack's line-up, HSE06 edges for the channel, and dielectric-dependent PBE0 edges for the vibrating glass. The channel is two mirrored halves, whose backs are capped with hydrogen and face each other across a gap.", "check_against_measurements": {"summary": "Barriers for holes were compared with 18 photoemission values from three groups, mostly of simple oxides on GaN. A change of insulator within one group's values was 0.63 eV off, against 1.03 eV for predicting no change, but among the metal oxides alone it was hardly better than predicting no change. Barriers for electrons failed the same check (1.6 eV off, no better than no change), and oxynitrides, the interface's own dipole and the other properties are unchecked.", "properties": {"barrier for holes": {"bar": "missed, with an error in a change of 0.63 eV, where 0.5 was allowed and predicting no change gives 1.03", "least_change_taken_as_resolved": "0.65 eV"}}, "failed": {"barrier for electrons": "an error in a change of 1.63 eV, against a bar of 0.50 and 1.60 for predicting no change"}}, "known_limit": "Against 12 measured cases on GaN and SiC, ten of this method's conduction edges were within about 0.8 eV, as often high as low. MgO's was about 3 eV too low, and that of an oxide of Al and Ti 1.5 eV too high. So a change in the barrier for electrons between insulators was no better than predicting none.", "caveats": ["By our own rule, a cell is partly crystallised if its cations' strongest Bragg peak is over half a perfect crystal's. Glassy ones have 0.15 to 0.4 of it, and some lie between.", "The hybrid's gaps of these glasses can miss those of real films by about 2 eV either way. Silica's is 9.9 eV against a measured 8.9 (Afanas'ev and Stesmans, 2000), and MgO's barriers on GaN are 2.3 eV for holes and 0.1 for electrons, against a measured 1.2 and 2.8 (Supardan and colleagues, 2019)."], "against_photoemission": "This very pair wasn't compared. In the check's Ta₂O₅ on GaN, the insulator's conduction edge over the channel's valence edge is 0.78 eV above one group's measured value, and the barrier for holes is 0.44 eV above one group's measured value. This design may miss by another amount.", "quench_ps": 13.8, "partly_crystallised": false, "strongest_bragg_peak_of_the_cations": 0.279, "barriers_ev": {"electrons": 1.217, "holes": 1.249}, "r2scan_gap_at_one_k_point_ev": 2.372, "largest_force_left_ev_angstrom": 0.085, "structure_from_learned_potential": {"lattice_angstrom": [[9.567, 5.524, 0.0], [-9.567, 5.524, 0.0], [0.0, 0.0, 47.398]], "sites_fractional": [["Ga", 0.9984, 0.4992, 0.5945], ["Ga", 0.1685, 0.8334, 0.5934], ["Ga", 0.9994, 0.0015, 0.5925], ["Ga", 0.1633, 0.3292, 0.5929], ["Ga", 0.3284, 0.664, 0.5924], ["Ga", 0.3322, 0.1634, 0.5939], ["Ga", 0.4997, 0.4984, 0.5852], ["Ga", 0.664, 0.8317, 0.5917], ["Ga", 0.5015, 0.0005, 0.5891], ["Ga", 0.6684, 0.3301, 0.5928], ["Ga", 0.8349, 0.6667, 0.5917], ["Ga", 0.8338, 0.1655, 0.5924], ["N", 0.1621, 0.6643, 0.5789], ["N", 0.3331, 0.9999, 0.5777], ["N", 0.1693, 0.1671, 0.5788], ["N", 0.3317, 0.4967, 0.5785], ["N", 0.495, 0.828, 0.5779], ["N", 0.5009, 0.3312, 0.5792], ["N", 0.6673, 0.6661, 0.5783], ["N", 0.831, 0.9974, 0.5779], ["N", 0.6697, 0.1681, 0.5776], ["N", 0.8331, 0.4989, 0.5786], ["N", 0.0009, 0.8343, 0.5795], ["N", 0.9991, 0.3342, 0.579], ["Ga", 0.1652, 0.6663, 0.5379], ["Ga", 0.3326, 0.9997, 0.5372], ["Ga", 0.1672, 0.1667, 0.5378], ["Ga", 0.3311, 0.4993, 0.5367], ["Ga", 0.499, 0.8321, 0.5371], ["Ga", 0.5, 0.3307, 0.537], ["Ga", 0.6686, 0.6683, 0.5365], ["Ga", 0.8336, 0.0003, 0.5373], ["Ga", 0.6679, 0.1673, 0.5369], ["Ga", 0.834, 0.4995, 0.5377], ["Ga", 0.0011, 0.8341, 0.5379], ["Ga", 0.9994, 0.3339, 0.5379], ["N", 0.0, 0.5, 0.5237], ["N", 0.1667, 0.8333, 0.5237], ["N", 0.0, 0.0, 0.5237], ["N", 0.1667, 0.3333, 0.5237], ["N", 0.3333, 0.6667, 0.5237], ["N", 0.3333, 0.1667, 0.5237], ["N", 0.5, 0.5, 0.5237], ["N", 0.6667, 0.8333, 0.5237], ["N", 0.5, 0.0, 0.5237], ["N", 0.6667, 0.3333, 0.5237], ["N", 0.8333, 0.6667, 0.5237], ["N", 0.8333, 0.1667, 0.5237], ["Ga", 0.0, 0.5, 0.4824], ["Ga", 0.1667, 0.8333, 0.4824], ["Ga", 0.0, 0.0, 0.4824], ["Ga", 0.1667, 0.3333, 0.4824], ["Ga", 0.3333, 0.6667, 0.4824], ["Ga", 0.3333, 0.1667, 0.4824], ["Ga", 0.5, 0.5, 0.4824], ["Ga", 0.6667, 0.8333, 0.4824], ["Ga", 0.5, 0.0, 0.4824], ["Ga", 0.6667, 0.3333, 0.4824], ["Ga", 0.8333, 0.6667, 0.4824], ["Ga", 0.8333, 0.1667, 0.4824], ["N", 0.1667, 0.6667, 0.4689], ["N", 0.3333, 1.0, 0.4689], ["N", 0.1667, 0.1667, 0.4689], ["N", 0.3333, 0.5, 0.4689], ["N", 0.5, 0.8333, 0.4689], ["N", 0.5, 0.3333, 0.4689], ["N", 0.6667, 0.6667, 0.4689], ["N", 0.8333, 1.0, 0.4689], ["N", 0.6667, 0.1667, 0.4689], ["N", 0.8333, 0.5, 0.4689], ["N", 0.0, 0.8333, 0.4689], ["N", 1.0, 0.3333, 0.4689], ["Ga", 0.1667, 0.6667, 0.4276], ["Ga", 0.3333, 1.0, 0.4276], ["Ga", 0.1667, 0.1667, 0.4276], ["Ga", 0.3333, 0.5, 0.4276], ["Ga", 0.5, 0.8333, 0.4276], ["Ga", 0.5, 0.3333, 0.4276], ["Ga", 0.6667, 0.6667, 0.4276], ["Ga", 0.8333, 1.0, 0.4276], ["Ga", 0.6667, 0.1667, 0.4276], ["Ga", 0.8333, 0.5, 0.4276], ["Ga", 0.0, 0.8333, 0.4276], ["Ga", 1.0, 0.3333, 0.4276], ["N", 0.0, 0.5, 0.4141], ["N", 0.1667, 0.8333, 0.4141], ["N", 0.0, 0.0, 0.4141], ["N", 0.1667, 0.3333, 0.4141], ["N", 0.3333, 0.6667, 0.4141], ["N", 0.3333, 0.1667, 0.4141], ["N", 0.5, 0.5, 0.4141], ["N", 0.6667, 0.8333, 0.4141], ["N", 0.5, 0.0, 0.4141], ["N", 0.6667, 0.3333, 0.4141], ["N", 0.8333, 0.6667, 0.4141], ["N", 0.8333, 0.1667, 0.4141], ["Ga", 0.0, 0.5, 0.3728], ["Ga", 0.1667, 0.8333, 0.3728], ["Ga", 0.0, 0.0, 0.3728], ["Ga", 0.1667, 0.3333, 0.3728], ["Ga", 0.3333, 0.6667, 0.3728], ["Ga", 0.3333, 0.1667, 0.3728], ["Ga", 0.5, 0.5, 0.3728], ["Ga", 0.6667, 0.8333, 0.3728], ["Ga", 0.5, 0.0, 0.3728], ["Ga", 0.6667, 0.3333, 0.3728], ["Ga", 0.8333, 0.6667, 0.3728], ["Ga", 0.8333, 0.1667, 0.3728], ["N", 0.1667, 0.6667, 0.3593], ["N", 0.3333, 1.0, 0.3593], ["N", 0.1667, 0.1667, 0.3593], ["N", 0.3333, 0.5, 0.3593], ["N", 0.5, 0.8333, 0.3593], ["N", 0.5, 0.3333, 0.3593], ["N", 0.6667, 0.6667, 0.3593], ["N", 0.8333, 1.0, 0.3593], ["N", 0.6667, 0.1667, 0.3593], ["N", 0.8333, 0.5, 0.3593], ["N", 0.0, 0.8333, 0.3593], ["N", 1.0, 0.3333, 0.3593], ["H", 0.3333, 1.0, 0.3377], ["H", 0.1667, 0.1667, 0.3377], ["H", 0.3333, 0.5, 0.3377], ["H", 0.5, 0.8333, 0.3377], ["H", 0.6667, 0.6667, 0.3377], ["H", 0.6667, 0.1667, 0.3377], ["H", 0.8333, 0.5, 0.3377], ["H", 0.0, 0.8333, 0.3377], ["H", 1.0, 0.3333, 0.3377], ["Ga", 0.998, 0.4974, 0.002], ["Ga", 0.1657, 0.8281, 0.9987], ["Ga", 0.9992, 0.0024, 0.998], ["Ga", 0.1628, 0.3266, 0.0008], ["Ga", 0.3284, 0.6606, 0.0021], ["Ga", 0.3366, 0.1655, 0.0007], ["Ga", 0.4987, 0.499, 0.0006], ["Ga", 0.6689, 0.8301, 0.0017], ["Ga", 0.496, 0.9924, 0.9996], ["Ga", 0.6668, 0.3331, 0.0015], ["Ga", 0.8342, 0.6644, 0.0022], ["Ga", 0.8269, 0.1655, 0.9977], ["N", 0.1638, 0.6648, 0.015], ["N", 0.3307, 0.9955, 0.013], ["N", 0.1676, 0.1628, 0.0129], ["N", 0.3292, 0.4936, 0.0141], ["N", 0.4997, 0.8272, 0.0135], ["N", 0.5, 0.3335, 0.0139], ["N", 0.6664, 0.662, 0.0147], ["N", 0.8345, 0.004, 0.0129], ["N", 0.6602, 0.1608, 0.0132], ["N", 0.8335, 0.4991, 0.0152], ["N", 0.0023, 0.837, 0.0126], ["N", 0.9954, 0.3278, 0.0135], ["Ga", 0.1661, 0.667, 0.0554], ["Ga", 0.3329, 0.999, 0.0544], ["Ga", 0.1665, 0.1657, 0.0545], ["Ga", 0.3328, 0.499, 0.055], ["Ga", 0.5002, 0.8328, 0.0548], ["Ga", 0.5002, 0.3337, 0.0549], ["Ga", 0.6666, 0.6658, 0.0553], ["Ga", 0.8345, 0.0018, 0.0542], ["Ga", 0.6662, 0.1654, 0.0544], ["Ga", 0.8335, 0.4999, 0.0556], ["Ga", 0.0013, 0.8348, 0.0542], ["Ga", 0.9989, 0.3321, 0.0546], ["N", 0.0, 0.5, 0.0683], ["N", 0.1667, 0.8333, 0.0683], ["N", 0.0, 0.0, 0.0683], ["N", 0.1667, 0.3333, 0.0683], ["N", 0.3333, 0.6667, 0.0683], ["N", 0.3333, 0.1667, 0.0683], ["N", 0.5, 0.5, 0.0683], ["N", 0.6667, 0.8333, 0.0683], ["N", 0.5, 0.0, 0.0683], ["N", 0.6667, 0.3333, 0.0683], ["N", 0.8333, 0.6667, 0.0683], ["N", 0.8333, 0.1667, 0.0683], ["Ga", 0.0, 0.5, 0.1096], ["Ga", 0.1667, 0.8333, 0.1096], ["Ga", 0.0, 0.0, 0.1096], ["Ga", 0.1667, 0.3333, 0.1096], ["Ga", 0.3333, 0.6667, 0.1096], ["Ga", 0.3333, 0.1667, 0.1096], ["Ga", 0.5, 0.5, 0.1096], ["Ga", 0.6667, 0.8333, 0.1096], ["Ga", 0.5, 0.0, 0.1096], ["Ga", 0.6667, 0.3333, 0.1096], ["Ga", 0.8333, 0.6667, 0.1096], ["Ga", 0.8333, 0.1667, 0.1096], ["N", 0.1667, 0.6667, 0.1231], ["N", 0.3333, 1.0, 0.1231], ["N", 0.1667, 0.1667, 0.1231], ["N", 0.3333, 0.5, 0.1231], ["N", 0.5, 0.8333, 0.1231], ["N", 0.5, 0.3333, 0.1231], ["N", 0.6667, 0.6667, 0.1231], ["N", 0.8333, 1.0, 0.1231], ["N", 0.6667, 0.1667, 0.1231], ["N", 0.8333, 0.5, 0.1231], ["N", 0.0, 0.8333, 0.1231], ["N", 1.0, 0.3333, 0.1231], ["Ga", 0.1667, 0.6667, 0.1644], ["Ga", 0.3333, 1.0, 0.1644], ["Ga", 0.1667, 0.1667, 0.1644], ["Ga", 0.3333, 0.5, 0.1644], ["Ga", 0.5, 0.8333, 0.1644], ["Ga", 0.5, 0.3333, 0.1644], ["Ga", 0.6667, 0.6667, 0.1644], ["Ga", 0.8333, 1.0, 0.1644], ["Ga", 0.6667, 0.1667, 0.1644], ["Ga", 0.8333, 0.5, 0.1644], ["Ga", 0.0, 0.8333, 0.1644], ["Ga", 1.0, 0.3333, 0.1644], ["N", 0.0, 0.5, 0.1779], ["N", 0.1667, 0.8333, 0.1779], ["N", 0.0, 0.0, 0.1779], ["N", 0.1667, 0.3333, 0.1779], ["N", 0.3333, 0.6667, 0.1779], ["N", 0.3333, 0.1667, 0.1779], ["N", 0.5, 0.5, 0.1779], ["N", 0.6667, 0.8333, 0.1779], ["N", 0.5, 0.0, 0.1779], ["N", 0.6667, 0.3333, 0.1779], ["N", 0.8333, 0.6667, 0.1779], ["N", 0.8333, 0.1667, 0.1779], ["Ga", 0.0, 0.5, 0.2192], ["Ga", 0.1667, 0.8333, 0.2192], ["Ga", 0.0, 0.0, 0.2192], ["Ga", 0.1667, 0.3333, 0.2192], ["Ga", 0.3333, 0.6667, 0.2192], ["Ga", 0.3333, 0.1667, 0.2192], ["Ga", 0.5, 0.5, 0.2192], ["Ga", 0.6667, 0.8333, 0.2192], ["Ga", 0.5, 0.0, 0.2192], ["Ga", 0.6667, 0.3333, 0.2192], ["Ga", 0.8333, 0.6667, 0.2192], ["Ga", 0.8333, 0.1667, 0.2192], ["N", 0.1667, 0.6667, 0.2327], ["N", 0.3333, 1.0, 0.2327], ["N", 0.1667, 0.1667, 0.2327], ["N", 0.3333, 0.5, 0.2327], ["N", 0.5, 0.8333, 0.2327], ["N", 0.5, 0.3333, 0.2327], ["N", 0.6667, 0.6667, 0.2327], ["N", 0.8333, 1.0, 0.2327], ["N", 0.6667, 0.1667, 0.2327], ["N", 0.8333, 0.5, 0.2327], ["N", 0.0, 0.8333, 0.2327], ["N", 1.0, 0.3333, 0.2327], ["H", 0.3333, 1.0, 0.2542], ["H", 0.1667, 0.1667, 0.2542], ["H", 0.3333, 0.5, 0.2542], ["H", 0.5, 0.8333, 0.2542], ["H", 0.6667, 0.6667, 0.2542], ["H", 0.6667, 0.1667, 0.2542], ["H", 0.8333, 0.5, 0.2542], ["H", 0.0, 0.8333, 0.2542], ["H", 1.0, 0.3333, 0.2542], ["Ta", 0.4631, 0.4333, 0.6925], ["O", 0.6005, 0.7715, 0.8336], ["O", 0.4586, 0.9403, 0.9623], ["O", 0.8592, 0.4818, 0.9181], ["O", 0.3837, 0.81, 0.8944], ["O", 0.0305, 0.4127, 0.8483], ["O", 0.3135, 0.6711, 0.8395], ["Ta", 0.4741, 0.1602, 0.7589], ["O", 0.6212, 0.3432, 0.7497], ["Ta", 0.0688, 0.6703, 0.7097], ["Ta", 0.2937, 0.2764, 0.8086], ["O", 0.994, 0.49, 0.9628], ["O", 0.8309, 0.8602, 0.7937], ["O", 0.8292, 0.0917, 0.8419], ["O", 0.7949, 0.6194, 0.7572], ["O", 0.7017, 0.3558, 0.9641], ["O", 0.164, 0.6136, 0.6828], ["O", 0.2884, 0.4774, 0.9183], ["O", 0.8522, 0.6284, 0.811], ["Ta", 0.1807, 0.0466, 0.7103], ["O", 0.9007, 0.5563, 0.6874], ["O", 0.4921, 0.9277, 0.6767], ["O", 0.5008, 0.2611, 0.8653], ["O", 0.2856, 0.6127, 0.6291], ["Ta", 0.604, 0.5024, 0.7602], ["O", 0.7218, 0.8223, 0.9657], ["O", 0.3122, 0.0085, 0.6909], ["Hf", 0.6615, 0.9758, 0.651], ["O", 0.5261, 0.532, 0.7277], ["O", 0.1656, 0.7908, 0.9599], ["O", 0.9969, 0.3114, 0.9216], ["O", 0.5307, 0.7974, 0.7258], ["O", 0.8723, 0.6812, 0.9633], ["O", 0.3564, 0.1578, 0.6317], ["O", 0.9975, 0.5776, 0.744], ["O", 0.781, 0.2282, 0.8918], ["O", 0.3567, 0.2574, 0.7063], ["O", 0.0379, 0.0356, 0.7373], ["O", 0.9786, 0.498, 0.6343], ["Ta", 0.8158, 0.5022, 0.6509], ["O", 0.6437, 0.8217, 0.6297], ["O", 0.0768, 0.8367, 0.7788], ["O", 0.2082, 0.1712, 0.9166], ["O", 0.5289, 0.0565, 0.7375], ["Hf", 0.0139, 0.9761, 0.7757], ["O", 0.6593, 0.9085, 0.8818], ["O", 0.1116, 0.1419, 0.7999], ["O", 0.3204, 0.9804, 0.9201], ["O", 0.4798, 0.7452, 0.9337], ["Ta", 0.4441, 0.8847, 0.7155], ["Ta", 0.4993, 0.4358, 0.8691], ["O", 0.8216, 0.0297, 0.6775], ["Ta", 0.1817, 0.4879, 0.6582], ["Ta", 0.8359, 0.8115, 0.9387], ["O", 0.2786, 0.6275, 0.9645], ["Ta", 0.8479, 0.2565, 0.8565], ["O", 0.9977, 0.0134, 0.9579], ["O", 0.0372, 0.3231, 0.6768], ["O", 0.8279, 0.6485, 0.6306], ["O", 0.1349, 0.3234, 0.6311], ["Ta", 0.7283, 0.718, 0.8214], ["O", 0.3344, 0.1422, 0.8238], ["O", 0.0769, 0.5818, 0.7983], ["Ta", 0.1698, 0.5222, 0.8217], ["O", 0.3461, 0.3742, 0.8444], ["O", 0.476, 0.3949, 0.909], ["O", 0.108, 0.1067, 0.6819], ["O", 0.4235, 0.3237, 0.7787], ["O", 0.577, 0.206, 0.9216], ["O", 0.7097, 0.2639, 0.8356], ["O", 0.0054, 0.1568, 0.8833], ["O", 0.1516, 0.6357, 0.9194], ["O", 0.344, 0.4848, 0.6745], ["Ta", 0.0403, 0.1564, 0.9257], ["O", 0.9998, 0.0315, 0.6299], ["O", 0.2019, 0.8495, 0.6313], ["O", 0.4931, 0.5187, 0.9623], ["O", 0.8677, 0.8488, 0.8519], ["O", 0.5924, 0.585, 0.794], ["Ta", 0.7654, 0.2924, 0.9346], ["O", 0.2866, 0.0734, 0.7488], ["Ta", 0.4894, 0.5858, 0.9268], ["O", 0.6892, 0.6786, 0.917], ["O", 0.7983, 0.173, 0.959], ["O", 0.2323, 0.4227, 0.8014], ["O", 0.4813, 0.974, 0.8482], ["O", 0.0656, 0.8387, 0.7091], ["O", 0.8271, 0.1441, 0.6311], ["Ta", 0.3416, 0.8165, 0.9351], ["O", 0.5237, 0.0156, 0.6276], ["O", 0.5151, 0.1219, 0.7947], ["O", 0.2581, 0.7693, 0.7265], ["O", 0.6604, 0.5609, 0.8513], ["O", 0.371, 0.1822, 0.9621], ["Ta", 0.1472, 0.471, 0.9403], ["O", 0.4752, 0.6125, 0.8804], ["O", 0.6895, 0.3394, 0.6315], ["O", 0.1359, 0.3075, 0.9616], ["Hf", 0.3575, 0.0009, 0.6501], ["Ta", 0.505, 0.1387, 0.8355], ["Ta", 0.4798, 0.7813, 0.8654], ["O", 0.6193, 0.4619, 0.6733], ["Ta", 0.8466, 0.98, 0.8716], ["O", 0.8744, 0.9698, 0.9138], ["Ta", 0.9878, 0.1469, 0.6578], ["Ta", 0.9607, 0.6477, 0.7795], ["O", 0.9784, 0.7863, 0.9163], ["Ta", 0.3898, 0.1703, 0.9246], ["Ta", 0.9948, 0.6493, 0.9355]]}, "structure_after_r2scan": {"lattice_angstrom": [[9.567, 5.524, 0.0], [-9.567, 5.524, 0.0], [0.0, 0.0, 47.398]], "sites_fractional": [["Ga", 0.9991, 0.4995, 0.5937], ["Ga", 0.1696, 0.8337, 0.5933], ["Ga", 0.0003, 0.0015, 0.5926], ["Ga", 0.1638, 0.3291, 0.5927], ["Ga", 0.3287, 0.6633, 0.593], ["Ga", 0.3332, 0.1643, 0.5934], ["Ga", 0.5004, 0.4989, 0.5854], ["Ga", 0.6641, 0.8321, 0.592], ["Ga", 0.5015, 0.0007, 0.5894], ["Ga", 0.6692, 0.3312, 0.5923], ["Ga", 0.8367, 0.6676, 0.5913], ["Ga", 0.8336, 0.165, 0.5923], ["N", 0.164, 0.6649, 0.5789], ["N", 0.3338, 0.0003, 0.5777], ["N", 0.1694, 0.1671, 0.5787], ["N", 0.332, 0.4969, 0.5785], ["N", 0.4951, 0.8281, 0.5783], ["N", 0.5017, 0.3319, 0.5789], ["N", 0.6682, 0.6671, 0.5785], ["N", 0.8315, 0.9973, 0.5782], ["N", 0.67, 0.168, 0.5777], ["N", 0.8338, 0.4996, 0.5781], ["N", 0.0027, 0.8354, 0.5793], ["N", 0.9993, 0.3334, 0.579], ["Ga", 0.1657, 0.6665, 0.5379], ["Ga", 0.3327, 0.9997, 0.5372], ["Ga", 0.1672, 0.1667, 0.5377], ["Ga", 0.3311, 0.4995, 0.5368], ["Ga", 0.4989, 0.8323, 0.5373], ["Ga", 0.5001, 0.3308, 0.5369], ["Ga", 0.6687, 0.6687, 0.5366], ["Ga", 0.8336, 0.0002, 0.5375], ["Ga", 0.6679, 0.1672, 0.537], ["Ga", 0.834, 0.4997, 0.5374], ["Ga", 0.0015, 0.8345, 0.5379], ["Ga", 0.9994, 0.3336, 0.5378], ["N", 0.0, 0.5, 0.5237], ["N", 0.1667, 0.8333, 0.5237], ["N", 0.0, 0.0, 0.5237], ["N", 0.1667, 0.3333, 0.5237], ["N", 0.3333, 0.6667, 0.5237], ["N", 0.3333, 0.1667, 0.5237], ["N", 0.5, 0.5, 0.5237], ["N", 0.6667, 0.8333, 0.5237], ["N", 0.5, 0.0, 0.5237], ["N", 0.6667, 0.3333, 0.5237], ["N", 0.8333, 0.6667, 0.5237], ["N", 0.8333, 0.1667, 0.5237], ["Ga", 0.0, 0.5, 0.4824], ["Ga", 0.1667, 0.8333, 0.4824], ["Ga", 0.0, 0.0, 0.4824], ["Ga", 0.1667, 0.3333, 0.4824], ["Ga", 0.3333, 0.6667, 0.4824], ["Ga", 0.3333, 0.1667, 0.4824], ["Ga", 0.5, 0.5, 0.4824], ["Ga", 0.6667, 0.8333, 0.4824], ["Ga", 0.5, 0.0, 0.4824], ["Ga", 0.6667, 0.3333, 0.4824], ["Ga", 0.8333, 0.6667, 0.4824], ["Ga", 0.8333, 0.1667, 0.4824], ["N", 0.1667, 0.6667, 0.4689], ["N", 0.3333, 1.0, 0.4689], ["N", 0.1667, 0.1667, 0.4689], ["N", 0.3333, 0.5, 0.4689], ["N", 0.5, 0.8333, 0.4689], ["N", 0.5, 0.3333, 0.4689], ["N", 0.6667, 0.6667, 0.4689], ["N", 0.8333, 1.0, 0.4689], ["N", 0.6667, 0.1667, 0.4689], ["N", 0.8333, 0.5, 0.4689], ["N", 0.0, 0.8333, 0.4689], ["N", 1.0, 0.3333, 0.4689], ["Ga", 0.1667, 0.6667, 0.4276], ["Ga", 0.3333, 1.0, 0.4276], ["Ga", 0.1667, 0.1667, 0.4276], ["Ga", 0.3333, 0.5, 0.4276], ["Ga", 0.5, 0.8333, 0.4276], ["Ga", 0.5, 0.3333, 0.4276], ["Ga", 0.6667, 0.6667, 0.4276], ["Ga", 0.8333, 1.0, 0.4276], ["Ga", 0.6667, 0.1667, 0.4276], ["Ga", 0.8333, 0.5, 0.4276], ["Ga", 0.0, 0.8333, 0.4276], ["Ga", 1.0, 0.3333, 0.4276], ["N", 0.0, 0.5, 0.4141], ["N", 0.1667, 0.8333, 0.4141], ["N", 0.0, 0.0, 0.4141], ["N", 0.1667, 0.3333, 0.4141], ["N", 0.3333, 0.6667, 0.4141], ["N", 0.3333, 0.1667, 0.4141], ["N", 0.5, 0.5, 0.4141], ["N", 0.6667, 0.8333, 0.4141], ["N", 0.5, 0.0, 0.4141], ["N", 0.6667, 0.3333, 0.4141], ["N", 0.8333, 0.6667, 0.4141], ["N", 0.8333, 0.1667, 0.4141], ["Ga", 0.0, 0.5, 0.3728], ["Ga", 0.1667, 0.8333, 0.3728], ["Ga", 0.0, 0.0, 0.3728], ["Ga", 0.1667, 0.3333, 0.3728], ["Ga", 0.3333, 0.6667, 0.3728], ["Ga", 0.3333, 0.1667, 0.3728], ["Ga", 0.5, 0.5, 0.3728], ["Ga", 0.6667, 0.8333, 0.3728], ["Ga", 0.5, 0.0, 0.3728], ["Ga", 0.6667, 0.3333, 0.3728], ["Ga", 0.8333, 0.6667, 0.3728], ["Ga", 0.8333, 0.1667, 0.3728], ["N", 0.1667, 0.6667, 0.3593], ["N", 0.3333, 1.0, 0.3593], ["N", 0.1667, 0.1667, 0.3593], ["N", 0.3333, 0.5, 0.3593], ["N", 0.5, 0.8333, 0.3593], ["N", 0.5, 0.3333, 0.3593], ["N", 0.6667, 0.6667, 0.3593], ["N", 0.8333, 1.0, 0.3593], ["N", 0.6667, 0.1667, 0.3593], ["N", 0.8333, 0.5, 0.3593], ["N", 0.0, 0.8333, 0.3593], ["N", 1.0, 0.3333, 0.3593], ["H", 0.3333, 1.0, 0.3377], ["H", 0.1667, 0.1667, 0.3377], ["H", 0.3333, 0.5, 0.3377], ["H", 0.5, 0.8333, 0.3377], ["H", 0.6667, 0.6667, 0.3377], ["H", 0.6667, 0.1667, 0.3377], ["H", 0.8333, 0.5, 0.3377], ["H", 0.0, 0.8333, 0.3377], ["H", 1.0, 0.3333, 0.3377], ["Ga", 0.9996, 0.5012, 0.0014], ["Ga", 0.1675, 0.832, 0.999], ["Ga", 0.0008, 0.0055, 0.9983], ["Ga", 0.1643, 0.3312, 0.0004], ["Ga", 0.3292, 0.6637, 0.0016], ["Ga", 0.3394, 0.1693, 0.0009], ["Ga", 0.4997, 0.5025, 0.9997], ["Ga", 0.6701, 0.834, 0.0016], ["Ga", 0.4974, 0.996, 0.9994], ["Ga", 0.6682, 0.3368, 0.0008], ["Ga", 0.8354, 0.6679, 0.0018], ["Ga", 0.828, 0.1695, 0.9972], ["N", 0.1651, 0.668, 0.0149], ["N", 0.3323, 0.9987, 0.0131], ["N", 0.1697, 0.1671, 0.0126], ["N", 0.331, 0.4972, 0.0138], ["N", 0.5004, 0.8302, 0.0133], ["N", 0.5026, 0.3383, 0.0138], ["N", 0.6676, 0.6652, 0.0142], ["N", 0.8359, 0.0076, 0.0128], ["N", 0.6617, 0.1647, 0.0129], ["N", 0.8352, 0.5027, 0.0147], ["N", 0.0034, 0.8398, 0.0127], ["N", 0.9967, 0.3315, 0.0132], ["Ga", 0.1661, 0.6671, 0.0553], ["Ga", 0.333, 0.9993, 0.0545], ["Ga", 0.1668, 0.1664, 0.0544], ["Ga", 0.3331, 0.4993, 0.0548], ["Ga", 0.5001, 0.8331, 0.0547], ["Ga", 0.5008, 0.3346, 0.0548], ["Ga", 0.6665, 0.6659, 0.0551], ["Ga", 0.8345, 0.0023, 0.0542], ["Ga", 0.6663, 0.1661, 0.0542], ["Ga", 0.8338, 0.5005, 0.0553], ["Ga", 0.0013, 0.835, 0.0542], ["Ga", 0.9989, 0.3325, 0.0544], ["N", 0.0, 0.5, 0.0683], ["N", 0.1667, 0.8333, 0.0683], ["N", 0.0, 0.0, 0.0683], ["N", 0.1667, 0.3333, 0.0683], ["N", 0.3333, 0.6667, 0.0683], ["N", 0.3333, 0.1667, 0.0683], ["N", 0.5, 0.5, 0.0683], ["N", 0.6667, 0.8333, 0.0683], ["N", 0.5, 0.0, 0.0683], ["N", 0.6667, 0.3333, 0.0683], ["N", 0.8333, 0.6667, 0.0683], ["N", 0.8333, 0.1667, 0.0683], ["Ga", 0.0, 0.5, 0.1096], ["Ga", 0.1667, 0.8333, 0.1096], ["Ga", 0.0, 0.0, 0.1096], ["Ga", 0.1667, 0.3333, 0.1096], ["Ga", 0.3333, 0.6667, 0.1096], ["Ga", 0.3333, 0.1667, 0.1096], ["Ga", 0.5, 0.5, 0.1096], ["Ga", 0.6667, 0.8333, 0.1096], ["Ga", 0.5, 0.0, 0.1096], ["Ga", 0.6667, 0.3333, 0.1096], ["Ga", 0.8333, 0.6667, 0.1096], ["Ga", 0.8333, 0.1667, 0.1096], ["N", 0.1667, 0.6667, 0.1231], ["N", 0.3333, 1.0, 0.1231], ["N", 0.1667, 0.1667, 0.1231], ["N", 0.3333, 0.5, 0.1231], ["N", 0.5, 0.8333, 0.1231], ["N", 0.5, 0.3333, 0.1231], ["N", 0.6667, 0.6667, 0.1231], ["N", 0.8333, 1.0, 0.1231], ["N", 0.6667, 0.1667, 0.1231], ["N", 0.8333, 0.5, 0.1231], ["N", 0.0, 0.8333, 0.1231], ["N", 1.0, 0.3333, 0.1231], ["Ga", 0.1667, 0.6667, 0.1644], ["Ga", 0.3333, 1.0, 0.1644], ["Ga", 0.1667, 0.1667, 0.1644], ["Ga", 0.3333, 0.5, 0.1644], ["Ga", 0.5, 0.8333, 0.1644], ["Ga", 0.5, 0.3333, 0.1644], ["Ga", 0.6667, 0.6667, 0.1644], ["Ga", 0.8333, 1.0, 0.1644], ["Ga", 0.6667, 0.1667, 0.1644], ["Ga", 0.8333, 0.5, 0.1644], ["Ga", 0.0, 0.8333, 0.1644], ["Ga", 1.0, 0.3333, 0.1644], ["N", 0.0, 0.5, 0.1779], ["N", 0.1667, 0.8333, 0.1779], ["N", 0.0, 0.0, 0.1779], ["N", 0.1667, 0.3333, 0.1779], ["N", 0.3333, 0.6667, 0.1779], ["N", 0.3333, 0.1667, 0.1779], ["N", 0.5, 0.5, 0.1779], ["N", 0.6667, 0.8333, 0.1779], ["N", 0.5, 0.0, 0.1779], ["N", 0.6667, 0.3333, 0.1779], ["N", 0.8333, 0.6667, 0.1779], ["N", 0.8333, 0.1667, 0.1779], ["Ga", 0.0, 0.5, 0.2192], ["Ga", 0.1667, 0.8333, 0.2192], ["Ga", 0.0, 0.0, 0.2192], ["Ga", 0.1667, 0.3333, 0.2192], ["Ga", 0.3333, 0.6667, 0.2192], ["Ga", 0.3333, 0.1667, 0.2192], ["Ga", 0.5, 0.5, 0.2192], ["Ga", 0.6667, 0.8333, 0.2192], ["Ga", 0.5, 0.0, 0.2192], ["Ga", 0.6667, 0.3333, 0.2192], ["Ga", 0.8333, 0.6667, 0.2192], ["Ga", 0.8333, 0.1667, 0.2192], ["N", 0.1667, 0.6667, 0.2327], ["N", 0.3333, 1.0, 0.2327], ["N", 0.1667, 0.1667, 0.2327], ["N", 0.3333, 0.5, 0.2327], ["N", 0.5, 0.8333, 0.2327], ["N", 0.5, 0.3333, 0.2327], ["N", 0.6667, 0.6667, 0.2327], ["N", 0.8333, 1.0, 0.2327], ["N", 0.6667, 0.1667, 0.2327], ["N", 0.8333, 0.5, 0.2327], ["N", 0.0, 0.8333, 0.2327], ["N", 1.0, 0.3333, 0.2327], ["H", 0.3333, 1.0, 0.2542], ["H", 0.1667, 0.1667, 0.2542], ["H", 0.3333, 0.5, 0.2542], ["H", 0.5, 0.8333, 0.2542], ["H", 0.6667, 0.6667, 0.2542], ["H", 0.6667, 0.1667, 0.2542], ["H", 0.8333, 0.5, 0.2542], ["H", 0.0, 0.8333, 0.2542], ["H", 1.0, 0.3333, 0.2542], ["Ta", 0.4899, 0.4557, 0.6932], ["O", 0.6063, 0.7925, 0.8327], ["O", 0.4639, 0.9492, 0.9619], ["O", 0.866, 0.4973, 0.9179], ["O", 0.3947, 0.8356, 0.8941], ["O", 0.0211, 0.4391, 0.8459], ["O", 0.3196, 0.6956, 0.8408], ["Ta", 0.458, 0.2059, 0.7514], ["O", 0.6358, 0.3845, 0.7534], ["Ta", 0.0622, 0.6567, 0.7093], ["Ta", 0.2904, 0.3079, 0.8047], ["O", 0.9968, 0.5, 0.9621], ["O", 0.8475, 0.8866, 0.7957], ["O", 0.8573, 0.13, 0.8423], ["O", 0.8143, 0.6667, 0.7548], ["O", 0.7069, 0.366, 0.9634], ["O", 0.1671, 0.6027, 0.6846], ["O", 0.2885, 0.4857, 0.9167], ["O", 0.8551, 0.6439, 0.8093], ["Ta", 0.143, 0.0131, 0.7098], ["O", 0.8987, 0.5382, 0.6868], ["O", 0.4889, 0.935, 0.6776], ["O", 0.5065, 0.2845, 0.8593], ["O", 0.2885, 0.6102, 0.6298], ["Ta", 0.6253, 0.5475, 0.7583], ["O", 0.7182, 0.8293, 0.9651], ["O", 0.2984, 0.0128, 0.6909], ["Hf", 0.6582, 0.9769, 0.6517], ["O", 0.5549, 0.58, 0.7243], ["O", 0.1688, 0.8012, 0.9599], ["O", 0.9972, 0.32, 0.9213], ["O", 0.5303, 0.8408, 0.7316], ["O", 0.872, 0.6911, 0.9628], ["O", 0.3555, 0.1586, 0.6313], ["O", 0.991, 0.5786, 0.7446], ["O", 0.7891, 0.2586, 0.8884], ["O", 0.4336, 0.2953, 0.7131], ["O", 0.9908, 0.9947, 0.7342], ["O", 0.9795, 0.4993, 0.6329], ["Ta", 0.8203, 0.5042, 0.6498], ["O", 0.6396, 0.8237, 0.6301], ["O", 0.0872, 0.8607, 0.778], ["O", 0.2186, 0.1832, 0.9203], ["O", 0.5135, 0.0951, 0.7326], ["Hf", 0.0193, 0.9962, 0.7738], ["O", 0.6676, 0.9424, 0.8794], ["O", 0.1111, 0.1799, 0.7929], ["O", 0.3256, 0.9934, 0.9203], ["O", 0.4789, 0.7513, 0.9325], ["Ta", 0.4361, 0.9107, 0.7165], ["Ta", 0.5019, 0.4509, 0.8664], ["O", 0.8204, 0.0248, 0.6773], ["Ta", 0.1894, 0.4822, 0.6589], ["Ta", 0.8349, 0.8244, 0.9381], ["O", 0.2803, 0.6324, 0.9641], ["Ta", 0.839, 0.2824, 0.8521], ["O", 0.999, 0.0193, 0.9583], ["O", 0.0311, 0.3211, 0.6756], ["O", 0.8375, 0.6548, 0.63], ["O", 0.1377, 0.3211, 0.6311], ["Ta", 0.7362, 0.7411, 0.8218], ["O", 0.3219, 0.1684, 0.8205], ["O", 0.0974, 0.6254, 0.7976], ["Ta", 0.1735, 0.5535, 0.8219], ["O", 0.354, 0.4054, 0.8414], ["O", 0.4779, 0.4077, 0.9063], ["O", 0.1133, 0.118, 0.6832], ["O", 0.412, 0.3569, 0.7738], ["O", 0.5861, 0.2218, 0.9203], ["O", 0.6998, 0.2729, 0.8285], ["O", 0.032, 0.1629, 0.8854], ["O", 0.157, 0.6507, 0.919], ["O", 0.3427, 0.4709, 0.6757], ["Ta", 0.0468, 0.1664, 0.9269], ["O", 0.0008, 0.0295, 0.6302], ["O", 0.2041, 0.8509, 0.6312], ["O", 0.4929, 0.5233, 0.9613], ["O", 0.8716, 0.8716, 0.853], ["O", 0.604, 0.6155, 0.793], ["Ta", 0.7738, 0.3063, 0.9339], ["O", 0.2549, 0.0919, 0.7453], ["Ta", 0.4903, 0.5924, 0.9257], ["O", 0.6906, 0.6897, 0.9162], ["O", 0.8026, 0.1833, 0.9585], ["O", 0.2305, 0.4545, 0.8004], ["O", 0.4719, 0.996, 0.8424], ["O", 0.0391, 0.8148, 0.7038], ["O", 0.8248, 0.1421, 0.6312], ["Ta", 0.3473, 0.8282, 0.9344], ["O", 0.5217, 0.0171, 0.6279], ["O", 0.4893, 0.1494, 0.7872], ["O", 0.2477, 0.7844, 0.7257], ["O", 0.6668, 0.5833, 0.8504], ["O", 0.3892, 0.1919, 0.9631], ["Ta", 0.1493, 0.4829, 0.9389], ["O", 0.4828, 0.6367, 0.88], ["O", 0.6888, 0.3426, 0.6309], ["O", 0.1398, 0.3199, 0.9612], ["Hf", 0.3551, 0.0035, 0.6505], ["Ta", 0.4934, 0.1562, 0.8283], ["Ta", 0.4878, 0.8001, 0.8649], ["O", 0.6362, 0.4861, 0.6711], ["Ta", 0.8584, 0.0083, 0.872], ["O", 0.8681, 0.9856, 0.9149], ["Ta", 0.9853, 0.1443, 0.6578], ["Ta", 0.9686, 0.6722, 0.7786], ["O", 0.9808, 0.8008, 0.9162], ["Ta", 0.3975, 0.182, 0.9252], ["Ta", 0.9987, 0.6653, 0.9355]]}, "definitions": "The barrier for holes is the channel's valence edge less the insulator's, and that for electrons is the insulator's conduction edge less the channel's. By our own rule, the glass's valence edge passes over one filled level for every 20 anions, which in oxides usually puts it 0.2 to 0.7 eV under the highest, and with nitrogen can put it further. Its conduction edge passes over up to as many empty levels that are spread over fewer than ten atoms.", "run_times": ["r²SCAN and HSE06 on the channel's crystal (4 atoms): 11 s on 16 vCPUs (Intel Xeon).", "melt, quench and vibrations of the glass with PET-MAD, 6 runs (100 atoms): 1,590 to 1,985 s each on 4 vCPUs (AMD EPYC).", "r²SCAN relaxation of the glass in the DFT code, 6 runs (100 atoms): 165 to 435 s each on 16 vCPUs (AMD EPYC, Intel Xeon).", "levels of the glass in the DFT code, once with HSE06 and twice with dielectric-dependent PBE0, 6 runs (100 atoms): 236 to 501 s each on 16 vCPUs (AMD EPYC).", "melt and quench of the insulator on the channel with PET-MAD, 10 runs (277 atoms): 744 to 1,832 s each on 16 vCPUs (AMD EPYC, Intel Xeon).", "r²SCAN relaxation of the stack in the DFT code, 10 runs (367 atoms): 449 to 983 s each on 16 vCPUs (AMD EPYC, Intel Xeon)."]}